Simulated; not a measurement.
{"formula": "Sc2PtAu", "space_group": "Amm2", "property": "electric field gradients and quadrupole couplings", "method": {"name": "r²SCAN", "program": "dft", "known_error": "These runs use's own PAW data, which differ from the ground state's."}, "notes": ["The gradients are for atoms at rest. Vzz is the tensor's principal value of largest size. A coupling is the size of eQVzz/h, for the isotope's tabulated quadrupole moment Q (Stone, IAEA, INDC(NDS)-0833, 2021). A site's number counts its element's sites in the structure's order.", "Spin–orbit coupling is left out, which can move the gradients at and beside Pt and Au. In our tests it moved some heavy elements' by next to nothing, and Bi's in Bi₂Se₃ by over half.", "We haven't compared a gradient at Pt with measurement, so the known error doesn't cover it."], "caution": "Some of these results are doubtful; see the notes after them.", "values": {"sites": {"Sc1": {"Vzz_1e21_V_per_m2": -1.18, "asymmetry": 0.53, "isotope": "45Sc", "quadrupole_coupling_size_MHz": 6.29, "highest_NQR_line_MHz": 1.31}, "Sc2": {"Vzz_1e21_V_per_m2": -1.08, "asymmetry": 0.49, "isotope": "45Sc", "quadrupole_coupling_size_MHz": 5.72, "highest_NQR_line_MHz": 1.2}, "Pt": {"Vzz_1e21_V_per_m2": 12.8, "asymmetry": 0.93}, "Au": {"Vzz_1e21_V_per_m2": 20.7, "asymmetry": 0.77, "Vzz_axis": "along b", "isotope": "197Au", "quadrupole_coupling_size_MHz": 273, "highest_NQR_line_MHz": 150}}}, "structure": {"cell": {"a": 4.425, "b": 3.414, "c": 10.19}, "sites": [["Sc", "2a", 0, 0, 0], ["Sc", "2b", 0.5, 0, 0.281], ["Pt", "2a", 0, 0, 0.7319], ["Au", "2b", 0.5, 0, 0.5525]], "relaxed_in": "r²SCAN", "starting_structure": "a calculated one from the Alexandria database"}, "ground_state": {"method": "r²SCAN", "program": "dft", "energy_above_hull_meV_per_atom": 17, "magnetic_order": "none"}, "notes_on_the_results": {"notes": ["By Löwdin's projections in the DFT code, Au's d orbitals hold 9.58 electrons, and dxy + dx²−y² − (dxz + dyz)/2 − dz² is −0.03, with z along the axis of Vzz. These counts move charge from anions to cations, so they compare only between sites with like neighbours, and to about 0.03 electron. A positive imbalance makes Vzz more positive, but uneven p orbitals, which aren't counted, often outweigh it.", "The gradient at Pt is what is left of large parts that cancel.", "The gradient at Au is less sure than the known error says. Those of linear gold(I) were 11 to 38% too small, and those of square-planar gold(III) up to 1.9 mm/s off, most of all where the measured one is near zero.", "At Sc1, Sc2 and Pt, a coarser mesh of k-points may change the gradient by up to a quarter, or by 0.04 × 10²¹ V/m² where it is small.", "Where the asymmetry is near 1, Vzz's sign and axis say little.", "The remaining notes are on the crystal's structure and ground state.", "Another structure of this formula, one built by analogy with a form of Er₂PtAu, in space group Pmc2_1, lies 9 meV per atom below the crystal."]}, "run_times": {"this_property": ["r²SCAN single point with electric field gradients (4 atoms, 13,056 k-points): 80 s on 16 vCPUs (Intel Xeon).", "r²SCAN single point with electric field gradients on a coarser k-mesh as a check (4 atoms, 4,992 k-points): 2.4 min on 4 vCPUs (Intel Xeon).", "r²SCAN single point (4 atoms, 3,000 k-points): 53 s on 4 vCPUs (AMD EPYC).", "Together these used 34 vCPU-minutes."]}}